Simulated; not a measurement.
{"formula": "EuCuIn4", "space_group": "Cmcm", "property": "surface energy and work function", "of": {"face": "(0 1 0)", "termination": "half a plane of In, with In at 1.22 Å beneath it as cut"}, "method": {"name": "r²SCAN on a slab", "program": "dft", "known_error": "In our r²SCAN tests on four faces of Fe and Ni, work functions were 0.25 to 1.0 eV too low, and Fe's mean surface energy matched measurement; other magnets' are untested."}, "notes": ["The slab was started in the crystal's magnetic order, and no other was tried at the face.", "The surface stress is rough: in our test on one face of a metal, it went from 0.8 to 1.9 N/m with the mesh and the thickness.", "The moments are sizes, for each element's outermost atoms, however deep those lie. Each is within a sphere whose radius is about 0.4 of its atom's shortest bond, so a change in that bond at the face changes the value by that alone.", "The cut leaves half of one plane on each side, and a face that ends in a whole plane can have very different values.", "The cut breaks 24.1 In–In (3.15 to 3.68 Å) and 18.1 Eu–In (3.25 to 3.54 Å) bonds per nm², for the two new faces together.", "The slab is bare and stoichiometric. A learned potential (PET-OMat) chose its cut and starting positions, from which r²SCAN relaxed it. A reconstruction may have been missed, and no other thickness was tried.", "The remaining notes are on the crystal's structure and ground state.", "r²SCAN puts Eu's filled 4f levels too high, which narrows the gap of a compound of divalent Eu or closes it, and its volume can be 5% too small.", "r²SCAN can choose the wrong magnetic order in a metal."], "structure": {"cell": {"a": 4.501, "b": 16.994, "c": 7.363}, "sites": [["Eu", "4c", 0, 0.3807, 0.25], ["Cu", "4c", 0, 0.7268, 0.25], ["In", "4a", 0, 0, 0], ["In", "4c", 0, 0.5721, 0.25], ["In", "8f", 0, 0.186, 0.0488]], "relaxed_in": "r²SCAN", "starting_structure": "a measured one from the Crystallography Open Database", "slab": {"atoms": 48, "thickness_A": 17.0, "surface_cell": {"a": 8.63, "b": 8.63, "gamma": 117.1}}}, "values": {"surface_energy_J_per_m2": 0.8, "work_function_eV": 4.12, "tensile_surface_stress_averaged_over_directions_N_per_m": 0.8, "outer_atoms_move_out_from_slab_middle_A": {"In": -0.15}, "moment_within_spheres_of_topmost_atoms_μB": {"Eu": 6.93}, "their_moment_within_spheres_in_the_crystal_μB": {"Eu": 6.86}}, "ground_state": {"method": "r²SCAN", "program": "dft", "energy_above_hull_meV_per_atom": 0, "magnetic_order": "antiferromagnetic"}, "notes_on_the_results": {"notes": ["Another cut of this face gives 0.74 J/m², as the mean of its two sides.", "Another cut of this face gives 0.71 J/m², as the mean of its two sides."]}, "run_times": {"this_property": ["The learned potential PET-OMat, first guess at the structure, which DFT may not use (24 atoms): 10 s on 4 vCPUs (Intel Xeon).", "The learned potential PET-OMat, screening and relaxations of candidate slabs, 3 runs (at most 96 atoms): from 62 s (1 face) to 4.2 min (12 faces) on 16 vCPUs (Intel Xeon), summing to 6.3 min.", "r²SCAN relaxation in a fixed cell, 7 runs (spin-polarised, cell with vacuum): from 2.8 min (48 atoms, 20 k-points, 5 steps) to 8.0 min (48 atoms, 25 k-points, 5 steps) on 16 vCPUs, summing to 39 min.", "r²SCAN single point, 10 runs (spin-polarised): from 2.6 min (24 atoms, 392 k-points) to 9.2 min (48 atoms, 42 k-points, cell with vacuum) on 16 vCPUs, summing to 64 min.", "Together these used 29 vCPU-hours.", "These runs were for 7 cuts of its faces together."]}}